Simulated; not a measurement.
{"formula": "C24H20N2O10", "space_group": "P1", "property": "spin–orbit splittings at the band edges", "method": {"name": "r²SCAN with spin–orbit coupling", "program": "dft", "known_error": "In our tests on 11 semiconductors with no atom heavier than tellurium, r²SCAN's split-off energies were typically 5% under the measured ones (in Carrier and Wei, arXiv:cond-mat/0403409), while its gaps are usually too narrow, and its spin splittings have had only one test against measurement (Sakano et al., arXiv:1205.3005)."}, "notes": ["The bands, and so the gap, were made self-consistent with spin–orbit coupling, with no atom moved.", "Coordinates of k are in the reciprocal axes of the conventional cell.", "The remaining notes are on the crystal's structure and ground state.", "In a crystal of molecules, the gap in r²SCAN+rVV10 was typically 35 to 45% narrower than by G₀W₀ in our tests."], "structure": {"cell": {"a": 4.928, "b": 10.126, "c": 11.321, "alpha": 74.09, "beta": 82.23, "gamma": 78.07}, "sites": [["C", "1a", 0, 0, 0], ["C", "1a", 0.002, 0.5021, 0.704], ["C", "1a", 0.0319, 0.8394, 0.0497], ["C", "1a", 0.1136, 0.281, 0.3449], ["C", "1a", 0.1703, 0.0335, 0.3545], ["C", "1a", 0.1962, 0.4116, 0.2987], ["C", "1a", 0.1919, 0.0328, 0.8834], ["C", "1a", 0.2215, 0.747, 0.6329], ["C", "1a", 0.263, 0.1618, 0.3065], ["C", "1a", 0.333, 0.6341, 0.5828], ["C", "1a", 0.4259, 0.4228, 0.2154], ["C", "1a", 0.4991, 0.1776, 0.2214], ["C", "1a", 0.5474, 0.1429, 0.5661], ["C", "1a", 0.5495, 0.4764, 0.8785], ["C", "1a", 0.5789, 0.3054, 0.1771], ["C", "1a", 0.5829, 0.6328, 0.4886], ["C", "1a", 0.6517, 0.5988, 0.8462], ["C", "1a", 0.6704, 0.3657, 0.824], ["C", "1a", 0.8018, 0.1436, 0.4748], ["C", "1a", 0.8721, 0.8138, 0.1765], ["C", "1a", 0.8808, 0.6152, 0.7571], ["C", "1a", 0.8953, 0.3773, 0.7379], ["C", "1a", 0.9394, 0.025, 0.4376], ["C", "1a", 0.9941, 0.7383, 0.7181], ["H", "1a", 0.0783, 0.5005, 0.3294], ["H", "1a", 0.2575, 0.079, 0.0597], ["H", "1a", 0.2831, 0.943, 0.3241], ["H", "1a", 0.2709, 0.0188, 0.7143], ["H", "1a", 0.3193, 0.4351, 0.5824], ["H", "1a", 0.3195, 0.8383, 0.6033], ["H", "1a", 0.4083, 0.8057, 0.1011], ["H", "1a", 0.3722, 0.4645, 0.946], ["H", "1a", 0.4883, 0.5239, 0.1795], ["H", "1a", 0.5568, 0.684, 0.8877], ["H", "1a", 0.5824, 0.2711, 0.8484], ["H", "1a", 0.6178, 0.0867, 0.1941], ["H", "1a", 0.7622, 0.3151, 0.1128], ["H", "1a", 0.7738, 0.3521, 0.4542], ["H", "1a", 0.7839, 0.0419, 0.9794], ["H", "1a", 0.8562, 0.9298, 0.4747], ["H", "1a", 0.8912, 0.7466, 0.3511], ["H", "1a", 0.902, 0.8263, 0.7562], ["H", "1a", 0.9258, 0.801, 0.9902], ["H", "1a", 0.9924, 0.2934, 0.6956], ["O", "1a", 0.0226, 0.7578, 0.2697], ["O", "1a", 0.071, 0.0597, 0.0879], ["O", "1a", 0.1195, 1.0013, 0.7893], ["O", "1a", 0.3098, 0.772, 0.0482], ["O", "1a", 0.3973, 0.0827, 0.8839], ["O", "1a", 0.4281, 0.256, 0.5866], ["O", "1a", 0.4806, 0.0245, 0.612], ["O", "1a", 0.6179, 0.8497, 0.1867], ["O", "1a", 0.6475, 0.5301, 0.444], ["O", "1a", 0.7015, 0.7371, 0.4653], ["N", "1a", 0.2228, 0.5187, 0.618], ["N", "1a", 0.8886, 0.2649, 0.4287]], "relaxed_in": "r²SCAN+rVV10", "starting_structure": "a measured one from the Crystallography Open Database"}, "values": {"r²SCAN_gap_without_the_coupling_eV": 2.37, "r²SCAN_gap_with_the_coupling_eV": 2.37, "valence_top_at": "zone-boundary point k = (0, 0.5, 0.5)", "conduction_bottom_at": "zone-boundary point k = (0.5, 0, 0.5)", "valence_spin_splitting_meV": 0, "valence_spin_splitting_coefficient_α_eV_Å": "under 0.05", "conduction_spin_splitting_meV": 0, "conduction_spin_splitting_coefficient_α_eV_Å": "under 0.05"}, "ground_state": {"method": "r²SCAN+rVV10", "program": "dft", "energy_above_hull_meV_per_atom": 198, "magnetic_order": "none"}, "notes_on_the_results": {"notes": ["Without the coupling, neither edge is a threefold level that lies clear of the other bands, so no split-off energy is given.", "Spins at the valence edge: the band's two branches lie within 1 meV of each other. Near the zone-boundary point k = (0, 0.5, 0.5) they have no splitting that is linear in k, or one with a coefficient under 0.05 eV Å.", "Spins at the conduction edge: the band's two branches lie within 1 meV of each other. Near the zone-boundary point k = (0.5, 0, 0.5) they have no splitting that is linear in k, or one with a coefficient under 0.05 eV Å."]}, "run_times": {"this_property": ["r²SCAN single point, 2 runs (56 atoms): 12 s (20 k-points) and 30 s (84 k-points) on 16 vCPUs (AMD EPYC).", "r²SCAN single point with band energies, 2 runs (56 atoms, 20 k-points): 23 s (bands at 40 k-points) and 37 s (bands at 82 k-points) on 16 vCPUs (AMD EPYC).", "r²SCAN+SOC single point with band energies (56 atoms, 20 k-points, with a search for the band edges over many further k-points): 2.3 min on 16 vCPUs (AMD EPYC).", "Together these used 64 vCPU-minutes."]}}